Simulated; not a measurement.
{"series": "Scattering at the faces of CuAl2 (θ phase), with one adsorbed O in the cell", "what_changes": "the face", "about": "These values are gathered from the members' own records, and the series may have further members that aren't given here. A pair of members is compared in the methods that have both. The methods disagree on it if two put it in opposite orders, each by more than any stated margin, and it's otherwise too close to tell if one is within that margin. Signs are counted likewise. A percentage is null where the mean size is within the margin. Agreement between methods doesn't show that they're right.", "quantities": [{"quantity": "the defect's cross-section, in Å²", "methods_and_checks": ["Plane-wave PAW DFT in the DFT code gave the probabilities with which the face reflects each Bloch state at the Fermi level of a half-infinite crystal into each other one. Boltzmann's equation then gave what that costs a current along the face, with the crystal's own band velocities and one mean free path for all states. Nothing is fitted. Structures were relaxed in r²SCAN (with rVV10 under a sheet), in cells about 1 nm wide, but for steps and ordered layers. A learned potential first relaxed any defects and roughness, and annealed or melted any cover that was laid at random, which may have ordered. All methods share those structures. Faces and their endings were chosen by their geometry, and not by their energies. drift_lost is 0 for a face that keeps every electron's velocity along it, and 1 for a diffuse one, and it passes 1 where electrons are turned back. One minus it is the specularity that gives a thick film the same resistivity under Fuchs' boundary condition on this crystal's own Fermi surface. That isn't the one that the free-electron formula would fit, nor the share that keeps its wavevector. The added resistivity times the thickness is for one such face on a film that is much thicker than the mean free path, and doesn't depend on that path. Both are means over the current's directions in the face, unless one is named. A point defect's cross-section is the rise in drift_lost over the flat bare face's, times the area for each defect. The atoms are frozen. Left out are roughness on scales beyond the cell, any conduction by surface states or by a covering layer itself, collisions while an electron lingers at the face, and a thin film's own quantised bands. This method missed its lab check. The main method differed from 14 measured rises in resistivity of thin single-crystal films, of 6 elemental metals, by a factor of 1.8 on average (all too low), with a guessed roughness or cover and the other face diffuse. In the one magnet it was over fourfold too low. It differed from 12 measured effects of covering or roughening a face by a factor of 2.0 on average, and on differences between one metal's covers did hardly better than predicting none. Nearly all of those measurements are from one laboratory. No compound has a firm check. Earlier calculations of scattering at faces missed too. For adsorbates in eight small cells, a cutoff of 570 eV, a thicker slab and a denser self-consistent mesh each moved drift_lost by at most 1.5%, four times the summed k-points by at most 3% (but one bare face's by 7%), and a deeper and finer relaxation by at most 6%. Cells 1.5 times as wide moved it by at most 3% for four rough faces and by +13% for an oxidised one, and raised four lone adsorbates' cross-sections by 0 to 23%. A smearing of 0.2 eV can itself change a face's reflections. Quantum wave packets, in tight-binding models fitted to DFT, were run on wide unrelaxed films 4 to 10 nm thick, with a lifetime of 15 fs. Their rise over the bulk's resistivity was the following multiple of this model's for the same finite film: 1.07 to 1.4 for rough Cu(111) and Cu(100), 1.4 to 1.6 for rough Rh(111), 1.6 to 2.4 for rough Mo(100), 0.8 to 0.9 for flat Cu(111), 1.2 to 1.3 for flat Rh(111), and 1.6 to 1.9 for flat Mo(100). On flat Cu(100) they gave a rise of 2 to 4%, where this model gives under 0.5%."], "members": [{"member": "CuAl2(110), ending in Al that lies 1.35 Å above the next layer, of Al (cut 1)", "note": "It has one in each 163 Å².", "r²SCAN": 27.3, "PBEsol": 25.9, "LAK": 27.3}, {"member": "CuAl2(100), ending in Al that lies 1.09 Å above the next layer, of Al", "note": "It has one in each 115 Å². In this cell the flat bare face is reconstructed, with its outermost atoms 0.49 Å rms off the crystal's period. It may differ in another cell or when warm. Even the face's atoms over 4.8 Å from the defect moved by 0.52 Å rms, so its cross-section may include a change of the whole cell's reconstruction, and not be a lone defect's.", "r²SCAN": 19.4, "PBEsol": 19.2, "LAK": 18.7}, {"member": "CuAl2(001), ending in Al", "note": "It has one in each 144 Å².", "r²SCAN": 20.1, "PBEsol": 22.1, "LAK": 20.1}], "agreement": {"margin": 1.5, "all methods": {"on_each_member's_sign": {"agree": 3, "disagree": 0}, "on_each_pair's_order": {"agree": 2, "disagree": 0, "too_close_to_tell": 1}}, "PBEsol against r²SCAN": {"on_each_member's_sign": {"agree": 3, "disagree": 0}, "on_each_pair's_order": {"agree": 2, "disagree": 0, "too_close_to_tell": 1}, "mean_difference": 0.133, "mean_absolute_difference_as_percent_of_the_mean_size": 5.4, "mean_absolute_difference_in_changes_between_members_as_percent_of_their_mean_size": 43.0}, "LAK against r²SCAN": {"on_each_member's_sign": {"agree": 3, "disagree": 0}, "on_each_pair's_order": {"agree": 2, "disagree": 0, "too_close_to_tell": 1}, "mean_difference": -0.233, "mean_absolute_difference_as_percent_of_the_mean_size": 1.0, "mean_absolute_difference_in_changes_between_members_as_percent_of_their_mean_size": 8.9}}}, {"quantity": "the rise in resistivity times thickness for one defect on each nm², in µΩ cm nm", "methods_and_checks": ["Plane-wave PAW DFT in the DFT code gave the probabilities with which the face reflects each Bloch state at the Fermi level of a half-infinite crystal into each other one. Boltzmann's equation then gave what that costs a current along the face, with the crystal's own band velocities and one mean free path for all states. Nothing is fitted. Structures were relaxed in r²SCAN (with rVV10 under a sheet), in cells about 1 nm wide, but for steps and ordered layers. A learned potential first relaxed any defects and roughness, and annealed or melted any cover that was laid at random, which may have ordered. All methods share those structures. Faces and their endings were chosen by their geometry, and not by their energies. drift_lost is 0 for a face that keeps every electron's velocity along it, and 1 for a diffuse one, and it passes 1 where electrons are turned back. One minus it is the specularity that gives a thick film the same resistivity under Fuchs' boundary condition on this crystal's own Fermi surface. That isn't the one that the free-electron formula would fit, nor the share that keeps its wavevector. The added resistivity times the thickness is for one such face on a film that is much thicker than the mean free path, and doesn't depend on that path. Both are means over the current's directions in the face, unless one is named. A point defect's cross-section is the rise in drift_lost over the flat bare face's, times the area for each defect. The atoms are frozen. Left out are roughness on scales beyond the cell, any conduction by surface states or by a covering layer itself, collisions while an electron lingers at the face, and a thin film's own quantised bands. This method missed its lab check. The main method differed from 14 measured rises in resistivity of thin single-crystal films, of 6 elemental metals, by a factor of 1.8 on average (all too low), with a guessed roughness or cover and the other face diffuse. In the one magnet it was over fourfold too low. It differed from 12 measured effects of covering or roughening a face by a factor of 2.0 on average, and on differences between one metal's covers did hardly better than predicting none. Nearly all of those measurements are from one laboratory. No compound has a firm check. Earlier calculations of scattering at faces missed too. For adsorbates in eight small cells, a cutoff of 570 eV, a thicker slab and a denser self-consistent mesh each moved drift_lost by at most 1.5%, four times the summed k-points by at most 3% (but one bare face's by 7%), and a deeper and finer relaxation by at most 6%. Cells 1.5 times as wide moved it by at most 3% for four rough faces and by +13% for an oxidised one, and raised four lone adsorbates' cross-sections by 0 to 23%. A smearing of 0.2 eV can itself change a face's reflections. Quantum wave packets, in tight-binding models fitted to DFT, were run on wide unrelaxed films 4 to 10 nm thick, with a lifetime of 15 fs. Their rise over the bulk's resistivity was the following multiple of this model's for the same finite film: 1.07 to 1.4 for rough Cu(111) and Cu(100), 1.4 to 1.6 for rough Rh(111), 1.6 to 2.4 for rough Mo(100), 0.8 to 0.9 for flat Cu(111), 1.2 to 1.3 for flat Rh(111), and 1.6 to 1.9 for flat Mo(100). On flat Cu(100) they gave a rise of 2 to 4%, where this model gives under 0.5%."], "members": [{"member": "CuAl2(110), ending in Al that lies 1.35 Å above the next layer, of Al (cut 1)", "note": "It has one in each 163 Å².", "r²SCAN": 3.57, "PBEsol": 3.24, "LAK": 3.67}, {"member": "CuAl2(100), ending in Al that lies 1.09 Å above the next layer, of Al", "note": "It has one in each 115 Å². In this cell the flat bare face is reconstructed, with its outermost atoms 0.49 Å rms off the crystal's period. It may differ in another cell or when warm. Even the face's atoms over 4.8 Å from the defect moved by 0.52 Å rms, so its cross-section may include a change of the whole cell's reconstruction, and not be a lone defect's.", "r²SCAN": 2.83, "PBEsol": 2.72, "LAK": 2.79}, {"member": "CuAl2(001), ending in Al", "note": "It has one in each 144 Å².", "r²SCAN": 4.01, "PBEsol": 4.2, "LAK": 4.07}], "agreement": {"margin": 0.2, "all methods": {"on_each_member's_sign": {"agree": 3, "disagree": 0}, "on_each_pair's_order": {"agree": 3, "disagree": 0}}, "PBEsol against r²SCAN": {"on_each_member's_sign": {"agree": 3, "disagree": 0}, "on_each_pair's_order": {"agree": 3, "disagree": 0}, "mean_difference": -0.0833, "mean_absolute_difference_as_percent_of_the_mean_size": 6.1, "mean_absolute_difference_in_changes_between_members_as_percent_of_their_mean_size": 44.1}, "LAK against r²SCAN": {"on_each_member's_sign": {"agree": 3, "disagree": 0}, "on_each_pair's_order": {"agree": 3, "disagree": 0}, "mean_difference": 0.04, "mean_absolute_difference_as_percent_of_the_mean_size": 1.9, "mean_absolute_difference_in_changes_between_members_as_percent_of_their_mean_size": 11.9}}}]}